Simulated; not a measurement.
{"formula": "AgAu2F8", "space_group": "P2_1/c", "property": "orbital make-up of the electronic states", "method": {"name": "r²SCAN, with Löwdin's projections of the states", "program": "our DFT code", "known_error": "In our tests on 61 crystals, our DFT code and VASP agreed within 0.05 eV on a centre and 1 point on a share nine times in ten, but another choice of orbitals often changes a share by 10 to 60% of itself, and typically moves a centre by 0.1 eV, or by 0.3 for an early metal's d and 0.7 for a metal's p."}, "notes": ["Our DFT code projects the states on free atoms' orbitals, made orthogonal by Löwdin's method, and our own script averages over energy, so counts and shares are approximate.", "A shell's centre is the mean energy of the middle 80% of its filled states, over all its element's atoms, and its marks are the means around their 10% and 90% points. Its count includes its share of the bonds, so a formally empty shell has one too.", "What a shell has below the lowest energy that is counted, as in the 2s bands of N, O and F, is left out, so its count can be short.", "Energies are from the valence-band top, and states are counted down to −12 eV. A shell may have gaps between its marks, so its centre is a mean and needn't be a level. Weight in a distant band can pull a mark far out, and the centre too.", "The shares of the highest filled and the lowest empty state are means over any states that are degenerate with them. Those within 0.3 eV can differ, since a flatter band nearby can outweigh that state.", "The rest of the states lies in shells that aren't named, such as most elements' outer s, or in no orbital, as between the atoms. Most metals' empty p shells aren't projected on, so their neighbours' counts and shares take in part of that weight.", "These states are calculated without spin–orbit coupling, which would split Au 5d.", "The remaining notes are on the crystal's structure and ground state.", "r²SCAN can choose the wrong magnetic order, or give one to a crystal that really has none."], "caution": "The crystal's structure or ground state is in some doubt; see the notes after the results.", "values": {"filled_shells": {"Ag 4d": {"electrons_per_atom": 9.3, "centre_eV": -2.25, "lower_mark_eV": -4.7, "upper_mark_eV": -0.7}, "Au 5d": {"electrons_per_atom": 8.6, "centre_eV": -2.95, "lower_mark_eV": -6.2, "upper_mark_eV": -0.6}, "F 2p": {"electrons_per_atom": 5.6, "centre_eV": -3.26, "lower_mark_eV": -5.9, "upper_mark_eV": -0.8}}, "shares_within_0.3_eV_of_the_valence_band_top_percent": {"F 2p": 48, "Ag 4d": 27, "Au 5d": 24, "the rest": 2}, "shares_within_0.3_eV_of_the_conduction_band_bottom_percent": {"Ag 4d": 53, "F 2p": 36, "Au 5d": 8, "the rest": 3}, "shares_of_the_highest_filled_state_percent": {"F 2p": 48, "Ag 4d": 28, "Au 5d": 22, "the rest": 2}, "shares_of_the_lowest_empty_state_percent": {"Ag 4d": 55, "F 2p": 33, "Au 5d": 8, "the rest": 4}, "other_spins_edge_below_the_valence_band_top_eV": 0.16, "other_spins_edge_above_the_conduction_band_bottom_eV": 1.77, "top_and_bottom_have_opposite_spins": false}, "structure": {"cell": {"a": 5.247, "b": 10.977, "c": 7.234, "beta": 130.4}, "sites": [["Ag", "2a", 0, 0, 0], ["Au", "4e", 0.2473, 0.1791, 0.5285], ["F", "4e", 0.0538, 0.7236, 0.7559], ["F", "4e", 0.0964, 0.0277, 0.3425], ["F", "4e", 0.4027, 0.172, 0.2119], ["F", "4e", 0.4624, 0.585, 0.6698]], "relaxed_in": "r²SCAN", "starting_structure": "a measured one from the Crystallography Open Database"}, "ground_state": {"method": "r²SCAN", "program": "our DFT code", "energy_above_hull_meV_per_atom": 0, "magnetic_order": "ferromagnetic", "kind_of_order_is_decided_in_this_method": false}, "notes_on_the_results": {"notes": ["The remaining notes are on the crystal's structure and ground state.", "The magnetic order is undecided, since the lowest states are too close to rank with confidence.", "The gap depends on the order: in r²SCAN and on the same k-points, another state, with opposed spins and no net moment, has a gap that is 0.09 eV wider.", "Without a U, the gap in r²SCAN of a compound with moments on an open d shell can be several times too narrow."]}, "run_times": {"this_property": ["Our DFT code, r²SCAN single point with density of states (22 atoms, 108 k-points, 550-point k-mesh for the density of states, spin-polarised): 2.5 min on 16 vCPUs (AMD EPYC)."]}}